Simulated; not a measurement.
{"formula": "C11H9NO4", "space_group": "P2_1", "property": "electric field gradients and quadrupole couplings", "method": {"name": "r²SCAN+rVV10", "program": "dft", "known_error": "In our tests on 74 crystals, 83 quadrupole couplings of various elements lay typically 10% from the measured ones, and within 25% four times in five, though small ones can be far off."}, "notes": ["The gradients are for atoms at rest. Vzz is the tensor's principal value of largest size. A coupling is the size of eQVzz/h, for the isotope's tabulated quadrupole moment Q (Stone, IAEA, INDC(NDS)-0833, 2021). A site's number counts its element's sites in the structure's order.", "Our tests had no ²H, and no ¹⁴N in a molecule. Where water or a CH₃, NH₃ or NH₄ group turns, a measured coupling is an average, and can be far smaller.", "The remaining notes are on the crystal's structure and ground state.", "In a crystal of molecules, the gap in r²SCAN+rVV10 was typically 35 to 45% narrower than by G₀W₀ in our tests."], "caution": "Some of these results are doubtful; see the notes after them.", "structure": {"cell": {"a": 5.202, "b": 10.578, "c": 8.707, "beta": 102.62}, "sites": [["C", "2a", 0.0318, 0, 0.2972], ["C", "2a", 0.0182, 0.904, 0.7813], ["C", "2a", -0.0051, 0.5953, 0.5776], ["C", "2a", 0.0488, 0.3106, 0.1233], ["C", "2a", 0.1285, 0.7879, 0.0196], ["C", "2a", 0.1139, 0.4455, 0.3788], ["C", "2a", 0.2496, 0.9739, 0.8271], ["C", "2a", 0.2692, 0.0613, 0.6976], ["C", "2a", 0.2554, 0.6669, 0.6148], ["C", "2a", 0.3592, 0.858, 0.0652], ["C", "2a", 0.4222, 0.954, 0.9696], ["H", "2a", -0.0043, 0.5473, 0.8163], ["H", "2a", 0.0874, 0.7145, 0.0979], ["H", "2a", 0.1612, 0.1664, 0.4341], ["H", "2a", 0.1123, 0.4243, 0.7105], ["H", "2a", 0.2292, 0.9603, 0.3248], ["H", "2a", 0.229, 0.2564, 0.1591], ["H", "2a", 0.4288, 0.8028, 0.5341], ["H", "2a", 0.4894, 0.8376, 0.1775], ["H", "2a", 0.4014, 0.5104, -0.006], ["O", "2a", 0.2559, 0.7596, 0.5125], ["O", "2a", 0.3195, 0.4087, 0.4634], ["O", "2a", 0.439, 0.1372, 0.6884], ["O", "2a", 0.434, 0.6439, 0.7259], ["N", "2a", 0.0447, 0.0383, 0.5781]], "relaxed_in": "r²SCAN+rVV10", "starting_structure": "a measured one from the Crystallography Open Database"}, "values": {"sites": {"C1": {"Vzz_1e21_V_per_m2": 1.16, "asymmetry": 0.24}, "C2": {"Vzz_1e21_V_per_m2": 2.2, "asymmetry": 0.76}, "C3": {"Vzz_1e21_V_per_m2": 3.34, "asymmetry": 0.46}, "C4": {"Vzz_1e21_V_per_m2": 3.56, "asymmetry": 0.22}, "C5": {"Vzz_1e21_V_per_m2": 3.28, "asymmetry": 0.06}, "C6": {"Vzz_1e21_V_per_m2": 3.55, "asymmetry": 0.62}, "C7": {"Vzz_1e21_V_per_m2": 2.33, "asymmetry": 0.66}, "C8": {"Vzz_1e21_V_per_m2": 3.47, "asymmetry": 0.75}, "C9": {"Vzz_1e21_V_per_m2": 3.68, "asymmetry": 0.86}, "C10": {"Vzz_1e21_V_per_m2": 3.55, "asymmetry": 0.09}, "C11": {"Vzz_1e21_V_per_m2": 3.45, "asymmetry": 0.08}, "H1": {"Vzz_1e21_V_per_m2": 2.85, "asymmetry": 0.04, "isotope": "2H", "quadrupole_coupling_size_MHz": 0.197, "highest_NQR_line_MHz": 0.15}, "H2": {"Vzz_1e21_V_per_m2": 2.87, "asymmetry": 0.04, "isotope": "2H", "quadrupole_coupling_size_MHz": 0.198, "highest_NQR_line_MHz": 0.151}, "H3": {"Vzz_1e21_V_per_m2": 2.58, "asymmetry": 0.05, "isotope": "2H", "quadrupole_coupling_size_MHz": 0.178, "highest_NQR_line_MHz": 0.136}, "H4": {"Vzz_1e21_V_per_m2": 2.84, "asymmetry": 0.03, "isotope": "2H", "quadrupole_coupling_size_MHz": 0.196, "highest_NQR_line_MHz": 0.149}, "H5": {"Vzz_1e21_V_per_m2": 2.83, "asymmetry": 0.04, "isotope": "2H", "quadrupole_coupling_size_MHz": 0.195, "highest_NQR_line_MHz": 0.149}, "H6": {"Vzz_1e21_V_per_m2": 2.66, "asymmetry": 0.05, "isotope": "2H", "quadrupole_coupling_size_MHz": 0.184, "highest_NQR_line_MHz": 0.14}, "H7": {"Vzz_1e21_V_per_m2": 3.07, "asymmetry": 0.12, "isotope": "2H", "quadrupole_coupling_size_MHz": 0.212, "highest_NQR_line_MHz": 0.165}, "H8": {"Vzz_1e21_V_per_m2": 2.85, "asymmetry": 0.05, "isotope": "2H", "quadrupole_coupling_size_MHz": 0.197, "highest_NQR_line_MHz": 0.15}, "H9": {"Vzz_1e21_V_per_m2": 2.89, "asymmetry": 0.05, "isotope": "2H", "quadrupole_coupling_size_MHz": 0.199, "highest_NQR_line_MHz": 0.152}, "O1": {"Vzz_1e21_V_per_m2": 13.0, "asymmetry": 0.35, "isotope": "17O", "quadrupole_coupling_size_MHz": 8.08, "highest_NQR_line_MHz": 2.37}, "O2": {"Vzz_1e21_V_per_m2": -14.8, "asymmetry": 0.17, "isotope": "17O", "quadrupole_coupling_size_MHz": 9.15, "highest_NQR_line_MHz": 2.73}, "O3": {"Vzz_1e21_V_per_m2": -15.5, "asymmetry": 0.1, "isotope": "17O", "quadrupole_coupling_size_MHz": 9.59, "highest_NQR_line_MHz": 2.87}, "O4": {"Vzz_1e21_V_per_m2": -14.8, "asymmetry": 0.03, "isotope": "17O", "quadrupole_coupling_size_MHz": 9.16, "highest_NQR_line_MHz": 2.75}, "N": {"Vzz_1e21_V_per_m2": -7.18, "asymmetry": 0.2, "Vzz_axis": "at 88° to its shortest bond (to C)", "isotope": "14N", "quadrupole_coupling_size_MHz": 3.55, "highest_NQR_line_MHz": 2.84}}}, "ground_state": {"method": "r²SCAN+rVV10", "program": "dft", "energy_above_hull_meV_per_atom": 194, "magnetic_order": "none"}, "notes_on_the_results": {"notes": ["By Löwdin's projections, N's p orbital along the axis of Vzz holds 1.54 electrons, and the two across it 1.19 each on average. These counts move charge from anions to cations, so they compare only between sites with like neighbours, and to about 0.03 electron. In our tests such counts followed large changes of a gradient, but not always those of about 10%.", "Where the asymmetry is near 1, Vzz's sign and axis say little.", "The remaining notes are on the crystal's structure and ground state.", "Its volume ends 9% smaller than in the measured structure from which it began. The calculation leaves out thermal and zero-point expansion."]}, "run_times": {"this_property": ["r²SCAN+rVV10 single point with electric field gradients (50 atoms, 84 k-points): 25 s on 16 vCPUs (AMD EPYC).", "r²SCAN+rVV10 single point (50 atoms, 84 k-points): 34 s on 16 vCPUs (AMD EPYC).", "Together these used 16 vCPU-minutes."]}}